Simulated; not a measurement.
{"property": "migration barrier of a dopant or an impurity", "host": "LaAlO3", "host_structure": "rhombohedral", "guest": "C", "defect": "interstitial C", "charge": 4, "unpaired_electrons": 0, "choice_of_charge": "A rough first look in r²SCAN tried the charges +4, +2, 0 and −2. This one was taken as the lowest of those over part of the gap. It needn't be the stable one at a given Fermi level.", "definition": "The highest point of the lowest path that was found on which the guest can travel without end in at least one direction, counted from the defect's lowest form (a form is a relaxed local minimum), at a fixed charge and spin. As for diffusion in equilibrium, the path needn't pass through that form, though a guest that starts there has to get out of it first. The guest may take a host atom's site while that atom stays beside it (within 3.3 Å for the lowest form, unless the path has a lower one, and about 4.7 Å on the way, or 0.3 Å more in the larger cell). It leaves out the energy to form the defect, and any trapping at others.", "method": "Plane-wave PAW DFT in our DFT code, on the host's r²SCAN lattice, with the supercell fixed and all atoms free. Forms were relaxed from many starts and joined by climbing-image elastic bands, in r²SCAN at 420 eV, in 80 sites with one mean-value k-point. The search then went on from its low forms and hops in 270 sites with the Γ point. In all it took 117 relaxations and 128 bands in r²SCAN. r²SCAN's barrier is from single points on the deciding structures, at 520 eV with one mean-value k-point. HSE06's adds to each of those the change from r²SCAN to HSE06 in the 80-site cell, where both relaxed the forms and the bands. HSE06 had no search of its own. The barrier has no spin polarisation. Single points at 420 eV, with the searches' k-points, then tested the lowest form and the highest saddle against r²SCAN's triplet and, if that lay under 2.5 eV above, against a start with opposite spins. Warnings about magnetism can come from those. A charged cell has a uniform background, and no correction, which would nearly cancel in a barrier. There is no zero-point, thermal, spin–orbit or added dispersion term.", "known_errors": "Against measured barriers of interstitials, r²SCAN missed 13 in covalent semiconductors, mostly silicon, by 0.11 eV on average (at worst 0.75 too low); 5 of H, Li and He in TiO₂, SnO₂ and In₂O₃ by 0.42 eV on average (at worst 1.15 too low); and 10 loosely measured ones, most in nitrides, by 0.43 eV on average (at worst 1.15 too low). HSE06 did about as well. None was of a halogen or in HfO₂, ZrO₂ or Al₂O₃, and a measured barrier can include trapping or be along a harder direction. The search can miss a lower form or path. A second one, with other random starts and twice the effort, moved 3 of 97 barriers by over 0.1 eV. VASP, on the same structures, came within 0.02 eV of 18 r²SCAN barriers of closed-shell defects in hosts with a gap, on average, and 0.11 at worst.", "migration_barrier_eV": {"r2SCAN": 1.92, "HSE06": 1.85}, "r2SCAN_barrier_is_for_travel": "within the (0 0 1) plane", "directions": {"about": "These are r²SCAN's as relaxed, and those by extent count from form A. Directions and planes are in the conventional cell, and stand for their equivalents, which together may span more dimensions than one path does. All but the lowest had a lighter search, and so are upper bounds.", "r2SCAN_barriers_by_extent_of_travel_eV": {"within the (0 0 1) plane": 1.92, "in all three dimensions": 2.02}}, "path": {"about": "Structures and energies here are r²SCAN's as relaxed, before the final single points, and energies count from form A. A letter stands for all of a form's copies by symmetry, and a hop may be taken either way. Up to five of the lowest forms are listed, with those on the path. Other atoms than those named may lie well off their sites.", "forms": {"A": {"r2SCAN_energy_eV": 0.0, "is": "C between the sites. Nearest to the guest are 3 O at 1.27 to 1.28 Å."}, "B": {"r2SCAN_energy_eV": 0.72, "is": "C between the sites. Nearest to the guest are 3 O at 1.27 to 1.30 Å and 1 Al at 2.05 Å."}, "C": {"r2SCAN_energy_eV": 0.9, "is": "C between the sites. Nearest to the guest are 3 O at 1.27 to 1.30 Å and 1 Al at 2.05 Å."}, "D": {"r2SCAN_energy_eV": 0.92, "is": "C between the sites. Nearest to the guest are 3 O at 1.28 to 1.29 Å and 1 Al at 2.03 Å."}}, "hops": [{"hop": 1, "between": ["A", "C"], "largest_moves": "C by 1.1 Å", "r2SCAN_energies_along_it_eV": [0.0, 0.02, 0.24, 1.21, 1.46, 1.92, 1.14, 0.9], "is_the_highest": true}, {"hop": 2, "between": ["C", "C"], "largest_moves": "C by 0.7 Å, O by 0.7 Å, O by 0.7 Å, O by 0.7 Å and O by 0.6 Å", "r2SCAN_energies_along_it_eV": [0.9, 0.92, 0.91, 0.93, 0.9]}, {"hop": 3, "between": ["A", "A"], "largest_moves": "C by 1.5 Å", "r2SCAN_energies_along_it_eV": [0.0, 0.07, 1.5, 1.83, 1.74, 1.64, 1.44, 0.05, 0.0]}], "a_sequence_of_hops_that_repeats": [1, 2, 1, 3], "at_the_highest_saddle": "Nearest to the guest are 3 O at 1.31 to 1.36 Å, 1 O at 1.91 Å and 1 Al at 2.09 Å."}, "r2SCAN_as_relaxed_by_sites_in_the_supercell_eV": {"80": 2.05, "270": 1.92, "80, for the larger cell's form and saddle": 2.05}, "structures": {"about": "The cells are the host's r²SCAN ones. The atoms are those within 4.5 Å of the guest, in Å from it, as r²SCAN relaxed them. The saddle needn't lie beside the lowest form.", "space_group": "R-3c (167)", "conventional_cell_ang": [[5.368, 0.0, 0.0], [-2.684, 4.649, 0.0], [0.0, 0.0, 13.11]], "supercell_ang": [[-8.052, -4.649, 13.11], [-8.052, 4.649, -13.11], [0.0, -9.297, -13.11]], "lowest_form": ["C 0.00 0.00 0.00", "O -0.92 -0.51 0.72", "O 0.42 -0.67 -1.01", "O 0.44 1.16 0.33", "Al -0.84 -2.22 -0.50", "Al -0.84 1.23 1.91", "La -0.96 1.40 -1.92", "La 2.39 -0.57 0.79", "O 0.64 -2.66 0.58", "O 0.57 0.31 2.76", "O -1.99 1.94 0.60", "O -2.06 -1.25 -1.55", "O 2.21 1.26 -1.74", "Al 2.09 -0.31 -2.74", "Al 2.09 2.73 -0.61", "La -0.71 -2.05 2.90", "La -3.56 -0.41 0.60", "O -2.13 0.56 2.91", "O -2.05 -2.99 0.52", "O 0.57 3.35 -1.55", "O 3.21 -1.21 -1.51", "O 0.62 0.42 -3.69", "O 3.27 1.88 0.60", "O -0.48 -3.41 -1.75", "O -0.47 2.79 2.65", "O -3.33 1.19 -1.65", "O 2.12 -1.95 2.76", "O -2.04 0.25 -3.84", "Al -3.43 -0.43 -2.68", "Al -3.43 2.70 -0.47", "O 3.31 0.47 2.85", "La -0.76 -1.97 -3.85", "Al 1.97 -0.42 3.91", "Al 1.97 -3.55 1.71", "O 1.72 -1.97 -3.54", "La 2.03 -3.58 -1.59", "La -0.75 4.32 0.59", "O 1.74 4.01 0.71", "La 2.05 2.71 2.86", "O -2.10 3.59 -1.57", "O 3.37 -2.86 0.57"], "highest_saddle": ["C 0.00 0.00 0.00", "O 0.85 0.67 0.73", "O -0.23 -1.28 0.24", "O -1.19 0.65 -0.03", "O 1.25 -0.02 -1.45", "Al -0.85 0.05 1.91", "La -0.99 0.02 -2.37", "Al 1.97 1.64 -0.82", "La 2.20 -1.67 0.36", "O 0.38 -0.75 2.83", "O 0.47 2.43 -1.72", "O -1.05 1.64 2.51", "O -2.30 -0.81 2.22", "O 0.48 -2.49 -2.11", "La -0.78 3.26 0.29", "Al -0.77 -3.18 -0.91", "O 3.38 0.74 0.10", "O -2.15 -2.21 -1.80", "La 2.02 1.65 2.66", "O 2.07 3.09 0.31", "O -2.24 2.28 -2.03", "Al 1.85 -1.62 -3.02", "La -3.57 -1.60 0.23", "O 0.62 -3.87 0.17", "O 3.15 -0.74 2.39", "O -3.56 0.04 -1.89", "Al -3.60 1.65 -0.92", "La -0.77 -3.16 2.54", "O -2.00 -3.63 0.43", "O 3.17 -2.20 -1.78", "O 0.56 -0.79 -4.17", "O 1.75 -3.06 2.48", "O 3.13 2.18 -2.10", "Al 1.90 -1.53 3.64", "Al -0.81 3.15 -2.98", "O -3.24 3.01 0.32", "O -0.68 1.58 -4.15"]}, "warnings_in_any_run_including_those_set_aside": {"cutoff_below_recommended": "The cutoff of 420 eV is below the recommended 500 eV.", "changed_spin": "The magnetic moment of an atom or the cell changed by 0.1 Bohr magnetons between two SCF runs.", "barrier_in_doubt": "The path is highest at an end point, so it has no barrier, to the accuracy of force_tolerance.", "neb_end_point": "The first end point is at least 0.021 eV higher than another geometry on the same side of the energy maximum, so the barrier from this end point is underestimated."}, "run_times": ["a first look at one charge, with several r²SCAN relaxations side by side, in our DFT code (81 atoms): 314 s on 16 vCPUs (AMD EPYC).", "a stretch of the search, which is many r²SCAN relaxations and elastic bands, in our DFT code, 4 runs (81 to 271 atoms): 2,080 to 7,222 s each on 16 vCPUs (AMD EPYC).", "r²SCAN single point, in our DFT code, 2 runs (81 atoms): 20 to 24 s each on 16 vCPUs (AMD EPYC).", "r²SCAN single point, at the higher cutoff and on the finer mesh, in our DFT code, 5 runs (271 atoms): 82 to 111 s each on 16 vCPUs (AMD EPYC).", "relaxations in r²SCAN and then in HSE06, in our DFT code (81 atoms): 76 s on 16 vCPUs (AMD EPYC).", "elastic bands in r²SCAN and then in HSE06, with their ends' relaxations, in our DFT code, 4 runs (81 atoms): 282 to 507 s each on 16 vCPUs (AMD EPYC).", "HSE06 single point, in our DFT code (81 atoms): 39 s on 16 vCPUs (AMD EPYC).", "r²SCAN single points that test a closed shell against spin-polarised states, in our DFT code, 3 runs (81 to 271 atoms): 52 to 245 s each on 16 vCPUs (AMD EPYC)."]}